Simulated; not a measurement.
{"formula": "V3Se4", "space_group": "P6_3/m", "property": "magnetic moments under pressure", "method": {"name": "r²SCAN, from cells of slightly less and more volume with the shape and atoms relaxed, at 0 K", "program": "dft", "known_error": "In our tests of r²SCAN on three strongly magnetic metals, the net moment's fall with pressure was within 12% of the measured one in two of them, but three times too small in YFe₂, and in 29 crystals whose d ln m/d ln V was 1 or more, another meta-GGA found no magnetic order in half, and typically differed by a factor of two in the rest."}, "notes": ["r²SCAN can give V, Cr or Mn moments that are too large, or that the real metal lacks, and may then make it far too soft. In one test, on ten metals in which a third or more of the atoms were of those elements and had at least 1 μB, three bulk moduli were 24 to 43% below the measured ones, and the rest within 18%.", "The remaining notes are on the crystal's structure and ground state.", "Without a U, r²SCAN can turn an insulating sulfide or selenide with moments into a metal, as r²SCAN did GaV₄S₈ in our tests, though most such metals had no gap in HSE06 either.", "r²SCAN can give a metal moments that are too large, or that the real one lacks, and can choose the wrong order.", "r²SCAN's large moments on V made several metals' volumes over 5% too large in our tests."], "caution": "The crystal's structure or ground state is in some doubt; see the notes after the results.", "structure": {"cell": {"a": 9.745, "c": 3.648}, "sites": [["V", "6h", 0.4878, 0.1289, 0.25], ["Se", "2c", "1/3", "2/3", 0.25], ["Se", "6h", 0.3501, 0.3049, 0.25]], "relaxed_in": "r²SCAN", "starting_structure": "a guess, made by putting other elements into another crystal's structure, and relaxing or resizing it with learned potentials"}, "values": {"log_moment_slope_with_log_volume": 0.56, "hydrostatic_bulk_modulus_GPa": 47.1}, "ground_state": {"method": "r²SCAN", "program": "dft", "energy_above_hull_meV_per_atom": 51, "magnetic_order": "antiferromagnetic"}, "notes_on_the_results": {"notes": ["With 2% less and more volume (steps of 0.02 in ln V), and the shape and atoms relaxed, in the same magnetic order, the pressure changes by +0.98 and −0.91 GPa, which is a bulk modulus of 47.1 GPa. Each 1% of volume changes a by 0.37% and c by 0.26%.", "The integral of the spin density's size, which is 1.00 μB per atom, changes by −1.14% when squeezed and by +1.08% when stretched, so d ln m/d ln V is 0.56.", "The remaining notes are on the crystal's structure and ground state.", "The crystal lies 51 meV per atom above another structure of this formula, a measured one (COD 1538612) in space group C2/m.", "A non-collinear magnetic order, of which none was calculated, is likely to be lower.", "In its magnetic order, a distortion strains the crystal by up to 1.0% and shifts atoms by up to 0.05 Å, which is averaged out in the structure that is given."]}, "run_times": {"this_property": ["r²SCAN relaxation in a fixed cell, 9 runs (28 atoms, 160 k-points, spin-polarised): from 2.7 min (3 steps) to 4.6 min (6 steps) on 16 vCPUs (AMD EPYC), summing to 32 min."]}}